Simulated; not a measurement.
{"what": "The passage of one S atom through graphene with a single C vacancy.", "series": ["Non-metal atoms through graphene with a single C vacancy (the atom changes)", "S atoms through openings in graphene (the opening changes)"], "method": "Plane-wave PAW DFT in VASP 6.6.1, with Gaussian smearing of 0.05 eV, and a correction of the energy for the cell's dipole. Structures, and every value that names no other method, are from r²SCAN+rVV10 on a shifted 2×2 k-mesh, at its own lattice constant. Structures, paths and vibrations are on quicker settings (450 eV, coarser grids and softer datasets), and the values under energies are single points at 500 eV. At each minimum and top the next lower total moment was tried too. So was the next higher, if the free guest and the empty sheet have that much, if moments were opposed, or if the gap for turning a spin was under 1.2 eV. Where a low-lying state had two or more unpaired electrons on separate atoms, one start with those opposed was tried as well. The values of HSE06+D3(BJ), rev-vdW-DF2, RPBE+D3(0) are single points at those structures, from r²SCAN+rVV10's lowest spin state and any of another total within 0.4 eV, and not their own minima or saddles. D3 is added by the library dftd3, with no three-body term. Each value under energies includes the change that r²SCAN+rVV10 gave on a shifted 4×4 k-mesh. The periodic cell is neutral, with one guest, and the sheet free-standing, with no substrate or field. Spin is collinear, with no spin–orbit coupling. Energies are static, with no zero-point or thermal terms, except where they say so.", "search": "The learned potential PET-MAD-S 1.6 proposed the structures: it dropped the atom on up to ten spots of each face (or of one, where they're alike) and put it at 16 random places in the sheet, all within 2.3 Å of the defect's middle, and relaxed 1 way through, of which 1 had its minima relaxed in DFT. The minima and tops given here were then relaxed in r²SCAN+rVV10, with every atom free and the cell fixed, by our own optimiser. A hop's images were roughly relaxed across it, each with a spring to its proposed place, and its saddle was then converged with no spring. A saddle's order was tested only in the guest's own vibrations. The atom was also dropped into the widest channel in r²SCAN+rVV10 itself, and straight over the potential's best landing if that lay within the sheet and no other drop had reached it. The path is the lowest over all those hops, which may be joined through copies by symmetry. Hops that looked far lower than the highest weren't climbed. No path was tried on which the atom stays behind in place of one of the sheet's, or carries one away, so a lower route may exist.", "lab_check": "This kind missed its only measured barrier: r²SCAN+rVV10 gives 4.2 eV for H through flat graphene, four times the 1.0 eV that one lab infers for it (Sun et al., arXiv:1912.09220), perhaps of another process. H's binding to graphene is within 3% of a value inferred from its lifetime on graphite, and Si's bond in graphene's vacancy within 4% of its imaged length. Six of seven observed sites or moments are right. The exception is H on h-BN, which is seen on B in a thin film, and here rests unbonded. Nothing is checked for the chalcogenides, or for a barrier at a defect.", "known_errors": "The search can miss a lower path or minimum. Two random cases that were searched again, harder and from another seed, gave the same within 1 meV, which is too few to say how often. The cell's size is still untested for atoms. The other functionals are at the main one's lattice constant, so part of their spread is strain. In graphene and h-BN, RPBE gains about 0.8 eV for each Å by which the sheet's bonds lengthen in all, which can be most of a low barrier, and rev-vdW-DF2 a third of that. ", "definitions": "A minimum counts if the guest has pulled none of the sheet's atoms from its place and lies within 3.1 Å of the defect's axis, or else only where no other was found. A landing is the lowest such one that an atom dropped from that side relaxed into, which can lie within the sheet, or any lower one on the paths at over 0.5 Å from the middle on that side, if the way from there has the same top. A barrier is the path's top over that landing, so it leaves out the energy to get away again afterwards. The binding energy is the free atom's and the empty sheet's, less that of the deepest minimum that counts, which needn't lie on the path. A height is over the sheet's middle plane, as that lies about the atom. ", "empty_sheet": {"cell": "C71", "lattice_constant_A": 2.456, "faces_are_alike": true, "widest_straight_channel_radius_to_the_nuclei_A": 1.4, "buckling_A": 0.0, "cell_moment_muB": {"r²SCAN+rVV10": 2.0, "HSE06+D3(BJ)": 2.0, "rev-vdW-DF2": 1.85, "RPBE+D3(0)": 1.96}, "about": "It was relaxed from the lowest form that an earlier search, in our DFT code, had found from starts near the plain cut. One whose atoms have hopped to other sites could be lower.", "largest_move_as_the_opening_relaxed_A": 0.2}, "free_atom_moment_muB": {"r²SCAN+rVV10": 2.0, "HSE06+D3(BJ)": 2.0, "rev-vdW-DF2": 2.0, "RPBE+D3(0)": 2.0}, "outcome": "In r²SCAN+rVV10 the top lies 4.7 eV under the free atom, so the barrier and any rate are only those of moving between two bound sites, and not of getting free. In r²SCAN+rVV10 the opening holds the atom 6.6 eV more tightly than the perfect sheet's face does, so getting away costs more than passing.", "energies": {"barrier_from_above_eV": {"r²SCAN+rVV10": 2.38, "HSE06+D3(BJ)": 2.43, "rev-vdW-DF2": 2.55, "RPBE+D3(0)": 2.78}, "binding_energy_eV": {"r²SCAN+rVV10": 7.13, "HSE06+D3(BJ)": 7.49, "rev-vdW-DF2": 7.16, "RPBE+D3(0)": 6.69}, "top_over_the_free_atom_eV": {"r²SCAN+rVV10": -4.75, "HSE06+D3(BJ)": -5.06, "rev-vdW-DF2": -4.61, "RPBE+D3(0)": -3.91}, "deepest_minimum_over_an_adatom_on_the_perfect_sheet_eV": {"r²SCAN+rVV10": -6.56, "HSE06+D3(BJ)": -6.96, "rev-vdW-DF2": -6.32, "RPBE+D3(0)": -6.08}, "top_over_an_adatom_on_the_perfect_sheet_eV": {"r²SCAN+rVV10": -4.18, "HSE06+D3(BJ)": -4.53, "rev-vdW-DF2": -3.77, "RPBE+D3(0)": -3.3}}, "agreement": {"barrier_from_above": "The 4 functionals span 0.40 eV (17% of r²SCAN+rVV10's value), and agree on the sign.", "binding_energy": "The 4 functionals span 0.80 eV (11% of r²SCAN+rVV10's value), and agree on the sign.", "top_over_the_free_atom": "The 4 functionals span 1.15 eV (24% of r²SCAN+rVV10's value), and agree on the sign."}, "the_guest's_vibrations_per_cm": {"about": "Harmonic, and negative where imaginary. The sheet is held still, so the top's lowest, which is taken as the one along the path, can be real. Those under about 100, or 200 for H, are within the noise.", "at_the_landing_from_above": [418, 515, 515], "at_the_top": [-405, 735, 738]}, "what_zero_point_energy_would_add_to_the_barrier_eV": 0.0, "rates": {"about": "Passages a second of an atom at the upper landing, by harmonic transition-state theory with no tunnelling: the prefactor times exp(−barrier/kT). The prefactor has only the guest's own vibrations and zero-point energy, with the sheet held still and soft or imaginary modes taken as at least 50 cm⁻¹, so it's rough, by a factor of ten or more. It leaves out getting away on the far side, and the atom's leaving, pairing or etching the sheet by easier ways.", "at_25_C": {"log10_of_the_prefactor_per_s": 12.7, "log10_of_the_rate_per_s": {"r²SCAN+rVV10": -27.6, "HSE06+D3(BJ)": -28.4, "rev-vdW-DF2": -30.4, "RPBE+D3(0)": -34.3}, "spread_in_decades": 6.8}, "at_400_C": {"log10_of_the_prefactor_per_s": 12.8, "log10_of_the_rate_per_s": {"r²SCAN+rVV10": -5.1, "HSE06+D3(BJ)": -5.4, "rev-vdW-DF2": -6.3, "RPBE+D3(0)": -8.1}, "spread_in_decades": 3.0}}, "landing_from_above": {"height_A": 0.94, "nearest_neighbours_A": {"C": [1.74, 1.74, 1.74]}, "moment_in_the_guest's_paw_sphere_muB": 0.0, "guest_bader_charge_e": 0.54, "largest_move_of_a_sheet_atom_A": 0.53, "cell_moment_muB": 0}, "top_of_the_path": {"height_A": -0.06, "nearest_neighbours_A": {"C": [1.63, 1.64, 1.64]}, "moment_in_the_guest's_paw_sphere_muB": 0.0, "guest_bader_charge_e": 0.52, "largest_move_of_a_sheet_atom_A": 0.44, "cell_moment_muB": 0, "energy_of_deforming_the_sheet_alone_eV": 1.49}, "path": {"about": "From above to below, in r²SCAN+rVV10 on the quicker settings and the coarser mesh. Energies count from the landing from above, and the images' include the smearing's entropy. Images are only roughly relaxed, on springs, and can lie a few per cent over a saddle. Of two humps in a hop that mirror each other only one was climbed.", "steps": [{"minimum_eV": 0.0, "height_A": 0.94, "nearest_neighbours_A": {"C": [1.74, 1.74, 1.74]}}, {"hop": "climbed", "top_eV": 2.49, "images_height_A": [0.94, 0.53, -0.06, -0.53, -0.94], "images_eV": [0.0, 0.71, 2.48, 0.73, 0.0], "images_cell_moment_muB": [0.0, 0.0, 0.0, 0.0, 0.0]}, {"minimum_eV": 0.0, "height_A": -0.94, "nearest_neighbours_A": {"C": [1.74, 1.74, 1.74]}}], "crosses_this_far_from_the_axis_A": 0.0}, "structures": {"about": "Cartesian positions in Å, from r²SCAN+rVV10, of the guest and then of 24 of the sheet's atoms about its way.", "cell": [[14.737, 0.0, 0.0], [-7.368, 12.762, 0.0], [0.0, 0.0, 14.0]], "empty": ["C 1.19 -0.51 0.00", "C -1.14 1.99 0.00", "C 0.15 1.28 0.00", "C -1.18 3.46 0.00", "C 1.15 -1.98 0.00", "C 2.40 -2.75 0.00", "C 2.46 0.05 0.00", "C 3.68 -0.68 0.00", "C 1.28 2.10 0.00", "C 2.53 1.46 0.00", "C 0.02 4.22 0.00", "C 1.25 3.53 0.00", "C 3.66 -2.09 0.00", "C 3.73 2.15 0.00", "C -3.73 -0.74 0.00", "C -3.72 -2.15 0.00", "C -2.50 -2.86 0.00", "C -2.50 -0.04 0.00", "C -1.37 -0.79 0.00", "C -3.65 2.10 0.00", "C -2.43 1.38 0.00", "C 0.00 -4.21 0.00", "C -1.28 -2.15 0.00", "C -0.02 -2.80 0.00"], "landing_from_above": ["S 0.00 0.00 1.23", "C 1.34 -0.77 0.43", "C -1.24 2.16 0.26", "C 0.00 1.55 0.44", "C -1.23 3.56 0.04", "C 1.25 -2.16 0.26", "C 2.47 -2.85 0.04", "C 2.49 0.00 0.26", "C 3.70 -0.71 0.04", "C 1.24 2.16 0.26", "C 2.48 1.43 0.26", "C 0.00 4.26 -0.02", "C 1.23 3.56 0.04", "C 3.69 -2.13 -0.02", "C 3.69 2.13 0.09", "C -3.70 -0.71 0.04", "C -3.69 -2.13 -0.02", "C -2.47 -2.85 0.04", "C -2.49 0.00 0.26", "C -1.34 -0.77 0.43", "C -3.69 2.13 0.09", "C -2.48 1.43 0.26", "C 0.00 -4.26 0.09", "C -1.25 -2.16 0.26", "C 0.00 -2.86 0.26"], "top_of_the_path": ["S 0.00 0.00 -0.21", "C 1.42 -0.82 -0.22", "C -1.26 2.20 -0.15", "C 0.00 1.64 -0.22", "C -1.24 3.60 -0.05", "C 1.27 -2.19 -0.15", "C 2.49 -2.88 -0.06", "C 2.54 -0.01 -0.15", "C 3.74 -0.72 -0.06", "C 1.26 2.20 -0.15", "C 2.48 1.43 -0.12", "C 0.00 4.28 -0.02", "C 1.24 3.60 -0.05", "C 3.71 -2.14 -0.02", "C 3.69 2.13 -0.03", "C -3.74 -0.72 -0.06", "C -3.71 -2.14 -0.02", "C -2.49 -2.88 -0.06", "C -2.54 -0.01 -0.15", "C -1.42 -0.82 -0.22", "C -3.69 2.13 -0.04", "C -2.48 1.43 -0.13", "C 0.00 -4.26 -0.03", "C -1.27 -2.19 -0.15", "C 0.00 -2.87 -0.12"]}, "run_times": ["r²SCAN+rVV10 relaxations of the perfect sheet's unit in VASP, at eight lattice constants (2 atoms): 292 s on 8 vCPUs (AMD EPYC).", "r²SCAN+rVV10 relaxation in VASP, with any trials of other spin states, 4 runs (71 to 72 atoms): 2,374 to 10,787 s each on 16 vCPUs (AMD EPYC, Intel Xeon).", "a search for resting places and paths, by the learned potential PET-MAD-S 1.6 (72 atoms): 176 s on 8 vCPUs (AMD EPYC).", "r²SCAN+rVV10 relaxation of one image across its path, in VASP, 3 runs (72 atoms): 1,467 to 2,741 s each on 16 vCPUs (AMD EPYC, Intel Xeon).", "r²SCAN+rVV10 search for a saddle in VASP, with the guest's vibrations and any trials of other spin states there (72 atoms): 2,580 s on 16 vCPUs (AMD EPYC).", "single points in VASP, with any trials of other spin states, by r²SCAN+rVV10, rev-vdW-DF2, RPBE+D3(0), 3 runs (71 to 72 atoms): 3,469 to 10,283 s each on 16 vCPUs (AMD EPYC, Intel Xeon).", "single points in VASP, with any trials of other spin states, by r²SCAN+rVV10, HSE06+D3(BJ), 3 runs (71 to 72 atoms): 1,893 to 5,513 s each on 32 vCPUs (AMD EPYC).", "single points in VASP, with any trials of other spin states, by r²SCAN+rVV10 (71 atoms): 4,466 s on 16 vCPUs (AMD EPYC).", "the guest's vibrations by finite differences, in r²SCAN+rVV10, in VASP (72 atoms): 828 s on 16 vCPUs (AMD EPYC).", "single points in VASP, with any trials of other spin states, by r²SCAN+rVV10, rev-vdW-DF2, RPBE+D3(0) (1 atoms): 603 s on 8 vCPUs (AMD EPYC).", "single points in VASP, with any trials of other spin states, by r²SCAN+rVV10, HSE06+D3(BJ) (1 atoms): 312 s on 8 vCPUs (AMD EPYC).", "single points in VASP, with any trials of other spin states, by r²SCAN+rVV10 (1 atoms): 139 s on 8 vCPUs (AMD EPYC)."]}